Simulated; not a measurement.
{"material": "amorphous Si₈₂Al₁₈ oxynitride with 23% N", "nominal_atomic_percent": {"Al": 6.63, "N": 14.52, "O": 48.62, "Si": 30.22}, "how_its_cells_were_made": "The learned potential PET-MAD-S 1.6 cooled 6 melts of about 102 atoms (starting temperature 3900 to 4400 K) at 86 to 96 K/ps, with its pressure corrected to DFT's, to 45% of their starting temperature, and then to 300 K in a few ps. VASP, in r²SCAN+rVV10 without spin, then relaxed each glass's atoms and volume at 0 K. Springs kept the hot anions from pairing. So fast a quench leaves more disorder than a real glass has, and the composition may really crystallise or unmix.", "cell": "Number 6 of 6. One cell's values scatter about the glass's.", "atoms_in_the_cell": {"Al": 7, "N": 15, "O": 50, "Si": 31}, "structure": {"method": "A learned potential's quench, last relaxed in r²SCAN+rVV10 by our DFT code.", "cubic_cell_side_angstrom": 11.154, "positions_angstrom": {"Al": [[1.97, 1.21, 6.23], [5.38, 1.41, 1.62], [1.35, 4.09, 0.3], [9.81, 10.12, 2.37], [0.68, 5.74, 3.47], [7.2, 4.07, 3.01], [0.37, 8.23, 4.22]], "N": [[1.72, 7.21, 3.34], [1.13, 0.1, 7.42], [6.21, 2.46, 6.9], [4.57, 3.05, 9.12], [3.56, 10.75, 9.23], [4.37, 1.3, 0.07], [3.73, 7.88, 5.35], [0.12, 2.72, 1.36], [5.79, 4.82, 11.07], [2.06, 1.89, 9.5], [4.45, 0.2, 2.68], [3.22, 3.73, 0.47], [0.76, 10.39, 9.69], [4.17, 5.73, 9.04], [1.5, 4.46, 9.35]], "O": [[5.62, 3.15, 2.04], [5.16, 9.64, 7.16], [6.53, 3.86, 4.57], [3.9, 10.48, 5.11], [4.86, 1.82, 4.7], [8.56, 3.93, 6.96], [2.39, 7.12, 9.83], [10.42, 6.83, 4.0], [9.29, 6.44, 7.83], [8.3, 10.55, 3.52], [0.7, 8.42, 0.56], [7.17, 7.2, 0.7], [9.63, 1.3, 10.77], [4.54, 7.18, 0.34], [10.76, 4.86, 6.26], [9.78, 6.85, 0.78], [0.03, 10.89, 1.05], [10.83, 2.79, 4.4], [7.48, 1.44, 4.55], [9.68, 0.23, 8.34], [1.52, 4.63, 4.57], [6.69, 4.57, 8.56], [0.97, 5.72, 0.73], [3.92, 8.66, 2.71], [2.77, 8.78, 7.65], [1.01, 8.21, 5.84], [2.49, 10.42, 0.51], [8.46, 5.99, 5.42], [8.68, 8.09, 9.88], [3.53, 1.51, 7.05], [7.04, 1.02, 1.85], [5.16, 5.58, 2.14], [11.02, 6.95, 9.68], [8.67, 2.92, 2.83], [6.27, 9.25, 4.96], [2.35, 1.2, 4.54], [8.01, 5.59, 2.89], [8.91, 9.27, 1.14], [8.06, 2.25, 8.9], [2.16, 6.27, 7.26], [4.96, 9.9, 0.47], [10.95, 9.62, 3.51], [10.36, 8.91, 7.96], [10.61, 4.78, 2.74], [4.8, 8.39, 9.32], [6.34, 9.24, 2.4], [1.22, 2.88, 6.76], [9.62, 0.82, 2.31], [10.66, 2.66, 8.76], [8.23, 8.03, 3.77]], "Si": [[2.41, 5.78, 8.81], [3.88, 10.88, 10.93], [3.49, 2.49, 10.4], [8.6, 7.91, 0.37], [8.79, 6.53, 3.93], [5.34, 4.59, 9.44], [10.99, 10.39, 8.24], [4.74, 2.27, 7.67], [8.09, 1.1, 3.05], [4.72, 4.24, 1.17], [4.02, 7.16, 9.98], [4.08, 9.42, 8.33], [0.12, 6.95, 0.14], [0.5, 3.78, 5.45], [3.16, 7.77, 3.76], [5.84, 6.33, 0.79], [1.0, 9.93, 0.13], [4.88, 9.82, 2.1], [3.84, 0.66, 4.18], [1.07, 3.03, 8.58], [10.53, 1.26, 0.95], [10.38, 3.23, 2.83], [4.81, 9.27, 5.63], [2.35, 7.72, 6.51], [6.3, 2.39, 5.14], [7.27, 9.28, 3.7], [9.27, 5.35, 6.64], [9.51, 1.59, 9.19], [7.41, 3.3, 7.85], [1.97, 0.22, 8.93], [9.82, 7.61, 8.81]]}}, "density": {"method": "The volume that VASP's r²SCAN+rVV10 gave after the learned potential's quench.", "known_error": "It was 4% from the measured density (root mean square) in 45 oxide glasses and dense films.", "g_per_cm3": 2.48}, "thermal_conductivity": {"method": "Calculated by the harmonic theory of Allen and Feldman, in r²SCAN+rVV10 without spin, by our plane-wave PAW DFT code. That relaxed the cell's atoms again at its volume, to 0.003 eV/Å, and found its force constants by perturbation theory, at 500 eV and Γ. They were interpolated to 4×4×4 wavevectors, with the long-ranged forces of the Born charges. A mode's diffusivity sums its couplings to the others by the heat flux, and we gave that sum's delta function a Gaussian's standard deviation of 1.5 meV, which is four spacings of the lower half of the modes. The modes have Bose–Einstein statistics, and the structure is frozen at every temperature. Anharmonicity, the long free paths of sound waves, any electrons' heat and a film's interfaces are left out.", "known_error": "It usually reads low, and it failed its check on films. For about 55 bulk oxide glasses at room temperature, it gave a median 0.8 of the measured value, and 0.65 to 1.1 for eight in ten. About a quarter of those were measured as diffusivities, which we multiplied by our own heat capacities. For 19 oxide and nitride films the median was 0.8 too, but that range was 0.5 to 1.6, and it predicted the changes between one laboratory's films no better than assuming none. In–Zn and In–Ga–Zn oxides read 0.45 to 0.75, and no oxide of Hf or Zr could be checked. Other temperatures are nearly unchecked, and the cold values can be much lower still, as Si₃N₄'s was at 100 K.", "at_300_k_w_per_m_k": 0.96, "along_x_y_and_z_at_300_k_w_per_m_k": [0.936, 1.03, 0.913], "by_temperature_w_per_m_k": {"100 K": 0.432, "150 K": 0.632, "200 K": 0.776, "250 K": 0.881, "300 K": 0.96, "400 K": 1.07, "500 K": 1.13, "600 K": 1.18}}, "dielectric_response": {"method": "Perturbation theory in r²SCAN+rVV10 by our DFT code, on a shifted 2×2×2 mesh, with the ions' part from the harmonic modes at Γ. One soft mode can dominate that part in a cell.", "known_error": "These weren't themselves checked against measurements. In 356 oxide cells both constants were a median 2% above those of a method in VASP, whose static constant erred by about 25% against measured oxides. That one was 1.6 to 1.8 times too high for five of nine films with much La or Zr, and only 0.4 to 0.6 of the four highest measured constants, those of Nb₂O₅, SrTa₂O₆, LaLuO₃ and a bismuth borate.", "electronic_dielectric_constant": 2.59, "static_dielectric_constant": 5.48, "mean_born_charges_e": {"Al": 2.73, "N": -2.0, "O": -1.73, "Si": 3.14}}, "run_times": ["r²SCAN+rVV10 relaxation, perturbation theory with a field and Allen–Feldman sums in our DFT code (103 atoms): 462 s on 16 vCPUs (AMD EPYC)."]}